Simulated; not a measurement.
{"formula": "Mg", "space_group": "P6_3/mmc", "property": "plasma frequency and Fermi velocity", "method": {"name": "r²SCAN", "program": "The DFT code and BoltzTraP2 26.3.1", "known_error": "In our tests on 28 metals, its plasma frequencies missed the measured ones by 13% in the median and were mostly too high, most of all in the magnets Fe and FeSn, at 1.7 and 2.6 times the measured."}, "notes": ["BoltzTraP2 interpolated the bands from 850 irreducible k-points. The sums over the Fermi surface are at 300 K, without spin–orbit coupling. The plasma frequency is Drude's, unscreened. All electrons are taken to have one mean free path λ, which isn't calculated. Correlations that make electrons heavier are left out."], "values": {"plasma_frequency_eV": 7.24, "rms_fermi_velocity_1e5_m_per_s": 10.9, "resistivity_times_mean_free_path_1e-16_ohm_m2": 10.7, "lowest_plasma_frequency_eV": 6.93, "highest_plasma_frequency_eV": 7.84, "resistivity_times_mean_free_path_along_best_axis_1e-16_ohm_m2": 9.53, "resistivity_times_mean_free_path_along_worst_axis_1e-16_ohm_m2": 11.5}, "structure": {"cell": {"a": 3.18, "c": 5.156}, "sites": [["Mg", "2c", "1/3", "2/3", 0.25]], "relaxed_in": "r²SCAN", "starting_structure": "a measured one from the Crystallography Open Database"}, "ground_state": {"method": "r²SCAN", "program": "dft", "energy_above_hull_meV_per_atom": 0, "magnetic_order": "none"}, "notes_on_the_results": {"notes": ["The plasma frequency is 6.93 eV in the ab plane and 7.84 along c, with a root mean square of 7.24.", "The resistivity times λ is 11.5 × 10⁻¹⁶ Ω m² in the ab plane and 9.53 along c, with a harmonic mean of 10.7."]}, "run_times": {"this_property": ["r²SCAN single point with band energies, 5 runs (2 atoms, 1,152 k-points): from 2 s (bands at 336 k-points) to 4 s (bands at 135 k-points) on 4 vCPUs, summing to 13 s.", "BoltzTraP2, band interpolation and Boltzmann transport, 3 runs (2 atoms, 4 bands): from 8 s (135 irreducible k-points) to 18 s (850 irreducible k-points) on 4 vCPUs (AMD EPYC), summing to 36 s.", "Together these used 3.3 vCPU-minutes."]}}